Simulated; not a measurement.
{"material": "SrSi on ZnSe(110)", "family": "metallic compounds on III–V and II–VI semiconductors", "design": {"semiconductor": "ZnSe", "face": "(110)", "contact": "SrSi"}, "name": "SrSi on ZnSe(110)", "semiconductor": "ZnSe", "semiconductor_face": "(110)", "contact": "SrSi", "contact_structure": "relaxed from COD 1538529", "contact_space_group": "Cmcm", "spin": "none, so any magnetic order is left out", "terminating_element": null, "segregated_element": null, "method": "Periodic cells of alternating semiconductor and contact, each with two interfaces and its own orientation of the contact, which takes the strain. The learned potential PET-MAD chose each cell's endings and arrangement. Our DFT code then relaxed all but the semiconductor's middle in r²SCAN (PAW, 480 eV). That build's own runs of the bulk crystals set its energies and levels against tables of the crystals' lattices, energies of formation and HSE06 band edges. Those tables and the comparison with measurements were made beforehand, with older builds of our DFT code. The potential searched each cell twice, on slabs with 6 and with 12 Å of the contact, and the first structure was kept unless the second was over 0.02 J/m² lower by that potential. A barrier joins r²SCAN's Fermi level to the bulk's HSE06 band edges through the electrostatic potential in that middle, with spin–orbit coupling in the valence edge. It and the interface energy are means of the cell's two interfaces. The interface energy is against the bulk semiconductor and the strained contact, whose strain energy is the learned potential's, at the chemical potentials given, which are in the middle of any range that is left free, and against the pure element for any added atoms. That with no reservoir has each cell at the potentials that favour it least, of those that the two crystals allow. A relaxation has settled once its forces are under 0.12 eV/Å and the next step promises under 0.03 eV, or once they are under 0.35 eV/Å and two steps have gained under 0.03 eV.", "check_against_measurements": {"summary": "This method failed its comparison with measurements on such contacts. Against 47 published barriers of cleanly laid contacts on III–V crystals, nearly all pure metals and two on an antimony-covered face, it was 0.30 eV off (root mean square), and 0.19 eV too low on average. The difference between two contacts on one crystal was 0.22 eV off, which is worse than the 0.17 eV of predicting none, though the difference between two semiconductors under one metal did beat that. These compounds, the ordered alloys and interface energies are unchecked. So these values are this method's, and aren't known to be a real contact's.", "properties": {}}, "notes": ["every interface is clean and at 0 K; the search lets the outer 3 to 4 Å of each crystal mix, which for a reactive metal can take up most or all of the contact, as that may be only 11 Å thick", "the search is short and can miss the lowest arrangement, and the barriers have no image lowering or band bending", "the k-mesh is shifted to leave out the zone's centre, so states at a band's very edge aren't sampled; a negative barrier means that the Fermi level lies in the band, and its size is rough", "VASP supplied the band edges' small steps from the k-mesh to the true extrema, and the spin–orbit shift", "the comparison with measurements above has no II–VI crystal; in a separate one, electron barriers on ZnS, ZnTe and CdTe were nearly 0.4 eV too low"], "caution": "Some of these results are doubtful; see the notes after them.", "electron_barrier_eV": 0.07, "hole_barrier_eV": 2.22, "hse06_band_gap_eV": 2.29, "interface_energy_J_per_m2": -1.36, "interface_energy_with_no_reservoir_J_per_m2": -0.65, "values_are": "means over the cells", "cells_without_a_result": 0, "barrier_standard_error_eV": 0.39, "barrier_standard_error_is": "from the difference between a cell's two interfaces", "chemical_potentials_against_the_elements_eV": {"Zn": -0.85, "Se": -0.85, "Sr": -0.55, "Si": -0.55}, "cells": [{"contact_face": "(111)", "contact_strains_percent": [-1.8, -6.2], "area_angstrom2": 68.1, "formula": "Se45Si20Sr21Zn38", "electron_barrier_eV": 0.26, "hole_barrier_eV": 2.03, "interface_energy_J_per_m2": -1.47, "rough_electron_barriers_at_the_semiconductors_upper_and_lower_faces_from_the_field_in_its_middle_eV": [-0.4, 0.92], "k_mesh": [4, 4, 1], "largest_force_eV_per_angstrom": 0.076, "relaxation_settled": true, "thickest_mixed_layer_angstrom": 5.1, "contact_atoms": 41, "contact_atoms_over_3.6_angstrom_from_the_semiconductors": 25, "structure_from_the_learned_potential": {"lattice_angstrom": [[4.007, 5.667, 0.0], [-8.015, 5.667, 0.0], [2.45, -5.174, 45.281]], "species": ["Si", "Si", "Si", "Sr", "Sr", "Si", "Se", "Si", "Si", "Sr", "Sr", "Se", "Zn", "Se", "Sr", "Se", "Se", "Zn", "Sr", "Se", "Zn", "Se", "Se", "Zn", "Se", "Se", "Zn", "Zn", "Se", "Zn", "Zn", "Zn", "Zn", "Se", "Se", "Se", "Se", "Se", "Se", "Zn", "Zn", "Zn", "Se", "Se", "Se", "Zn", "Zn", "Zn", "Se", "Se", "Se", "Zn", "Zn", "Zn", "Se", "Se", "Se", "Zn", "Zn", "Zn", "Se", "Se", "Se", "Zn", "Zn", "Zn", "Se", "Se", "Se", "Zn", "Zn", "Zn", "Se", "Se", "Se", "Zn", "Zn", "Zn", "Se", "Se", "Se", "Zn", "Zn", "Zn", "Zn", "Zn", "Se", "Zn", "Se", "Se", "Sr", "Se", "Se", "Zn", "Sr", "Sr", "Se", "Se", "Sr", "Sr", "Si", "Si", "Sr", "Sr", "Si", "Si", "Si", "Si", "Sr", "Sr", "Si", "Si", "Sr", "Sr", "Si", "Si", "Sr", "Sr", "Si", "Si", "Si", "Si", "Sr", "Sr"], "cartesian_positions_angstrom": [[-3.889, 2.666, -25.65], [-2.647, 10.604, -21.158], [-0.572, 6.833, -21.299], [2.139, 5.476, -20.691], [-3.898, 6.445, -20.737], [-7.157, 6.345, -19.265], [-2.803, 6.14, -17.94], [1.91, 4.011, -17.513], [2.945, 6.286, -17.76], [-0.129, 7.301, -16.972], [-5.434, 6.395, -16.613], [-0.06, 4.313, -16.224], [-0.579, 1.921, -15.673], [-2.184, 9.198, -15.394], [2.563, 4.598, -14.477], [1.433, 7.451, -14.26], [-6.598, 7.257, -14.022], [-6.064, 4.972, -13.312], [-1.582, 7.306, -12.859], [-3.852, 4.761, -12.29], [-2.025, 2.99, -12.147], [-0.041, 4.451, -12.131], [-3.906, 9.64, -11.943], [1.768, 2.839, -11.821], [1.995, 7.136, -10.151], [-6.058, 7.034, -9.963], [-4.06, 11.274, -10.067], [-3.952, 5.712, -10.02], [-1.95, 7.106, -9.936], [0.0, 5.664, -9.946], [-2.008, 2.811, -8.047], [-6.012, 8.503, -7.977], [-1.995, 8.534, -7.977], [-4.028, 9.926, -8.021], [-3.997, 4.263, -8.043], [0.006, 4.224, -7.999], [-2.004, 7.084, -6.011], [-6.011, 7.084, -6.011], [-2.004, 1.417, -6.011], [-4.007, 5.667, -6.011], [-8.014, 5.667, -6.011], [0.0, 5.667, -6.011], [-4.007, 4.25, -4.007], [-4.007, 9.918, -4.007], [0.0, 4.25, -4.007], [-2.004, 8.501, -4.007], [-6.011, 8.501, -4.007], [-2.004, 2.834, -4.007], [-2.004, 7.084, -2.004], [-6.011, 7.084, -2.004], [-2.004, 1.417, -2.004], [-4.007, 5.667, -2.004], [-8.014, 5.667, -2.004], [0.0, 5.667, -2.004], [-4.007, 4.25, 0.0], [-4.007, 9.918, 0.0], [0.0, 4.25, 0.0], [-2.004, 8.501, 0.0], [-6.011, 8.501, 0.0], [-2.004, 2.834, 0.0], [-2.004, 7.084, 2.004], [-6.011, 7.084, 2.004], [-2.004, 1.417, 2.004], [-4.007, 5.667, 2.004], [-8.014, 5.667, 2.004], [0.0, 5.667, 2.004], [-4.007, 4.25, 4.007], [-4.007, 9.918, 4.007], [0.0, 4.25, 4.007], [-2.004, 8.501, 4.007], [-6.011, 8.501, 4.007], [-2.004, 2.834, 4.007], [-2.004, 7.084, 6.011], [-6.011, 7.084, 6.011], [-2.004, 1.417, 6.011], [-4.007, 5.667, 6.011], [-8.014, 5.667, 6.011], [0.0, 5.667, 6.011], [-4.02, 9.928, 8.034], [-0.032, 4.262, 8.029], [-3.995, 4.199, 8.123], [-2.046, 8.508, 7.979], [-6.054, 8.546, 7.954], [-1.923, 2.743, 8.009], [-4.138, 6.322, 9.228], [-3.904, 11.307, 10.017], [-1.993, 7.043, 10.088], [0.055, 5.535, 10.088], [1.976, 7.073, 10.096], [-6.084, 7.28, 10.074], [-3.166, 4.183, 11.46], [-3.568, 10.09, 12.174], [-0.216, 4.297, 12.202], [-2.376, 7.864, 12.412], [2.254, 6.462, 13.052], [-5.946, 8.22, 13.07], [-0.225, 8.068, 13.727], [-3.694, 6.324, 13.824], [-6.136, 4.51, 14.969], [-0.992, 5.05, 15.037], [0.054, 1.502, 15.606], [2.57, 5.141, 15.802], [-4.804, 7.724, 16.809], [1.014, 7.78, 16.897], [-1.957, 8.518, 17.649], [-0.176, 2.964, 17.529], [1.464, 4.623, 17.929], [-4.503, 4.742, 17.872], [-3.544, 11.235, 18.396], [-1.698, 5.413, 19.015], [-4.138, 10.134, 21.27], [-1.456, 5.559, 22.103], [-4.814, 6.136, 21.102], [1.424, 6.413, 20.691], [-0.32, 8.855, 19.686], [-3.002, 8.37, 19.83], [0.397, 3.076, 21.743], [-1.487, 8.478, 22.789], [-4.571, 9.248, 23.513], [-2.751, 3.646, 21.729], [-6.479, 9.485, 24.948], [-3.773, 3.288, 25.721], [-2.806, 9.943, 26.227], [-0.804, 3.957, 27.071]]}, "structure_relaxed_in_r2scan": {"lattice_angstrom": [[4.007, 5.667, 0.0], [-8.015, 5.667, 0.0], [2.438, -5.441, 45.298]], "species": ["Si", "Si", "Si", "Sr", "Sr", "Si", "Se", "Si", "Si", "Sr", "Sr", "Se", "Zn", "Se", "Sr", "Se", "Se", "Zn", "Sr", "Se", "Zn", "Se", "Se", "Zn", "Se", "Se", "Zn", "Zn", "Se", "Zn", "Zn", "Zn", "Zn", "Se", "Se", "Se", "Se", "Se", "Se", "Zn", "Zn", "Zn", "Se", "Se", "Se", "Zn", "Zn", "Zn", "Se", "Se", "Se", "Zn", "Zn", "Zn", "Se", "Se", "Se", "Zn", "Zn", "Zn", "Se", "Se", "Se", "Zn", "Zn", "Zn", "Se", "Se", "Se", "Zn", "Zn", "Zn", "Se", "Se", "Se", "Zn", "Zn", "Zn", "Se", "Se", "Se", "Zn", "Zn", "Zn", "Zn", "Zn", "Se", "Zn", "Se", "Se", "Sr", "Se", "Se", "Zn", "Sr", "Sr", "Se", "Se", "Sr", "Sr", "Si", "Si", "Sr", "Sr", "Si", "Si", "Si", "Si", "Sr", "Sr", "Si", "Si", "Sr", "Sr", "Si", "Si", "Sr", "Sr", "Si", "Si", "Si", "Si", "Sr", "Sr"], "cartesian_positions_angstrom": [[-4.091, 3.202, -25.627], [-2.713, 10.662, -21.206], [-0.63, 6.763, -21.317], [2.141, 5.534, -20.68], [-3.908, 6.296, -20.712], [-7.104, 6.329, -19.276], [-2.815, 6.126, -17.928], [1.956, 3.967, -17.521], [2.959, 6.241, -17.768], [-0.138, 7.269, -16.958], [-5.471, 6.418, -16.63], [-0.045, 4.291, -16.195], [-0.612, 1.902, -15.722], [-2.19, 9.181, -15.373], [2.655, 4.557, -14.535], [1.446, 7.407, -14.227], [-6.592, 7.23, -13.973], [-6.033, 4.949, -13.343], [-1.536, 7.279, -12.861], [-3.847, 4.726, -12.26], [-2.004, 2.986, -12.181], [-0.019, 4.422, -12.092], [-3.894, 9.637, -11.919], [1.824, 2.824, -11.837], [1.993, 7.127, -10.145], [-6.054, 7.027, -9.948], [-4.064, 11.273, -10.092], [-3.959, 5.7, -10.029], [-1.952, 7.085, -9.914], [0.0, 5.643, -9.954], [-2.008, 2.803, -8.079], [-6.008, 8.503, -8.0], [-1.997, 8.54, -8.002], [-4.026, 9.93, -8.008], [-3.994, 4.259, -8.021], [0.007, 4.22, -7.978], [-2.004, 7.084, -6.011], [-6.011, 7.084, -6.011], [-2.004, 1.417, -6.011], [-4.007, 5.667, -6.011], [-8.014, 5.667, -6.011], [0.0, 5.667, -6.011], [-4.007, 4.25, -4.007], [-4.007, 9.918, -4.007], [0.0, 4.25, -4.007], [-2.004, 8.501, -4.007], [-6.011, 8.501, -4.007], [-2.004, 2.834, -4.007], [-2.004, 7.084, -2.004], [-6.011, 7.084, -2.004], [-2.004, 1.417, -2.004], [-4.007, 5.667, -2.004], [-8.014, 5.667, -2.004], [0.0, 5.667, -2.004], [-4.007, 4.25, 0.0], [-4.007, 9.918, 0.0], [0.0, 4.25, 0.0], [-2.004, 8.501, 0.0], [-6.011, 8.501, 0.0], [-2.004, 2.834, 0.0], [-2.004, 7.084, 2.004], [-6.011, 7.084, 2.004], [-2.004, 1.417, 2.004], [-4.007, 5.667, 2.004], [-8.014, 5.667, 2.004], [0.0, 5.667, 2.004], [-4.007, 4.25, 4.007], [-4.007, 9.918, 4.007], [0.0, 4.25, 4.007], [-2.004, 8.501, 4.007], [-6.011, 8.501, 4.007], [-2.004, 2.834, 4.007], [-2.004, 7.084, 6.011], [-6.011, 7.084, 6.011], [-2.004, 1.417, 6.011], [-4.007, 5.667, 6.011], [-8.014, 5.667, 6.011], [0.0, 5.667, 6.011], [-4.007, 9.939, 8.02], [-0.039, 4.234, 8.007], [-3.992, 4.188, 8.094], [-2.045, 8.493, 8.022], [-6.047, 8.526, 8.026], [-1.957, 2.727, 8.042], [-4.051, 6.527, 8.924], [-3.864, 11.337, 10.007], [-1.927, 7.063, 10.114], [0.047, 5.492, 10.108], [1.982, 6.991, 10.048], [-6.0, 7.247, 10.12], [-3.41, 4.376, 11.451], [-3.416, 10.165, 12.156], [-0.345, 4.161, 12.112], [-2.322, 7.91, 12.434], [2.49, 6.76, 13.014], [-5.849, 8.413, 13.122], [-0.175, 8.128, 13.731], [-3.647, 6.428, 13.856], [-6.086, 4.593, 15.059], [-0.88, 5.142, 14.918], [0.181, 1.572, 15.599], [2.662, 5.232, 15.721], [-4.836, 7.9, 16.891], [1.022, 7.885, 16.79], [-1.953, 8.761, 18.007], [-0.258, 3.176, 17.403], [1.395, 4.813, 17.806], [-4.513, 4.953, 17.858], [-3.651, 11.461, 18.47], [-1.704, 5.602, 18.942], [-4.263, 10.162, 21.451], [-1.494, 5.545, 22.048], [-4.889, 6.149, 21.063], [1.304, 6.395, 20.698], [0.133, 8.986, 19.463], [-3.336, 8.531, 19.932], [0.289, 3.0, 21.902], [-1.537, 8.463, 22.861], [-4.595, 8.812, 23.583], [-2.889, 3.678, 21.644], [-6.493, 9.129, 24.996], [-3.849, 3.062, 25.693], [-2.826, 9.598, 26.324], [-0.793, 3.676, 27.029]]}}, {"contact_face": "(111)", "contact_strains_percent": [-1.8, -6.2], "area_angstrom2": 68.1, "formula": "Se47Si18Sr19Zn41", "electron_barrier_eV": -0.11, "hole_barrier_eV": 2.4, "interface_energy_J_per_m2": -1.26, "rough_electron_barriers_at_the_semiconductors_upper_and_lower_faces_from_the_field_in_its_middle_eV": [0.31, -0.53], "k_mesh": [4, 4, 1], "largest_force_eV_per_angstrom": 0.04, "relaxation_settled": true, "thickest_mixed_layer_angstrom": 5.8, "contact_atoms": 37, "contact_atoms_over_3.6_angstrom_from_the_semiconductors": 13, "structure_from_the_learned_potential": {"lattice_angstrom": [[-4.007, 5.667, 0.0], [-8.015, -5.667, 0.0], [2.678, 0.229, 44.985]], "species": ["Si", "Sr", "Si", "Sr", "Si", "Zn", "Si", "Zn", "Si", "Si", "Se", "Sr", "Se", "Sr", "Sr", "Sr", "Se", "Se", "Sr", "Se", "Se", "Zn", "Se", "Zn", "Zn", "Se", "Se", "Zn", "Se", "Zn", "Zn", "Zn", "Zn", "Zn", "Se", "Se", "Se", "Se", "Se", "Se", "Zn", "Zn", "Zn", "Se", "Se", "Se", "Zn", "Zn", "Zn", "Se", "Se", "Se", "Zn", "Zn", "Zn", "Se", "Se", "Se", "Zn", "Zn", "Zn", "Se", "Se", "Se", "Zn", "Zn", "Zn", "Se", "Se", "Se", "Zn", "Zn", "Zn", "Se", "Se", "Se", "Zn", "Zn", "Zn", "Se", "Se", "Se", "Zn", "Zn", "Zn", "Zn", "Zn", "Zn", "Se", "Se", "Se", "Se", "Zn", "Sr", "Sr", "Se", "Se", "Se", "Zn", "Si", "Sr", "Se", "Se", "Sr", "Zn", "Si", "Sr", "Sr", "Se", "Si", "Si", "Si", "Si", "Si", "Si", "Sr", "Sr", "Sr", "Sr", "Si", "Si", "Si", "Si", "Sr", "Sr"], "cartesian_positions_angstrom": [[-8.183, 1.454, -20.323], [-6.39, 4.031, -20.055], [-1.913, 1.458, -19.923], [-8.246, -1.478, -19.791], [-5.353, -2.366, -18.865], [-3.398, 3.342, -18.847], [-7.458, 1.602, -18.041], [-3.25, 0.803, -17.898], [-5.266, 2.389, -17.632], [-5.552, -0.181, -17.593], [-9.907, -1.194, -17.185], [-7.459, -4.198, -17.131], [-1.897, 0.585, -15.602], [-3.724, -1.878, -15.524], [-7.844, -0.205, -15.21], [-3.707, 3.111, -15.134], [-6.097, -3.631, -14.461], [-5.973, 1.652, -14.016], [-8.575, -4.416, -12.995], [-3.921, -1.197, -12.2], [-8.056, -1.345, -12.175], [-5.845, -2.623, -12.156], [-4.037, 4.199, -12.016], [-6.201, 2.774, -11.953], [-10.007, -2.229, -11.148], [-10.009, 1.499, -10.171], [-1.99, 1.355, -10.001], [-4.094, -0.057, -10.072], [-6.033, 1.416, -9.972], [-8.018, 0.035, -10.049], [-3.912, 5.665, -9.919], [-6.008, -2.846, -8.019], [-6.047, 2.824, -7.975], [-1.966, 2.84, -7.937], [-8.013, -1.405, -8.068], [-4.016, -1.409, -8.047], [-3.999, 4.218, -8.009], [-6.011, -4.25, -6.011], [-6.011, 1.417, -6.011], [-2.004, 1.417, -6.011], [-4.007, -0.0, -6.011], [0.0, 0.0, -6.011], [-8.014, -0.0, -6.011], [-4.007, -1.417, -4.007], [-4.007, 4.25, -4.007], [-8.014, -1.417, -4.007], [-2.004, 2.834, -4.007], [-6.011, -2.834, -4.007], [-6.011, 2.834, -4.007], [-2.004, 1.417, -2.004], [-6.011, -4.25, -2.004], [-6.011, 1.417, -2.004], [-8.014, 0.0, -2.004], [-4.007, 0.0, -2.004], [0.0, 0.0, -2.004], [-8.014, -1.417, -0.0], [-4.007, -1.417, -0.0], [-4.007, 4.25, -0.0], [-6.011, 2.834, 0.0], [-2.004, 2.834, 0.0], [-6.011, -2.834, 0.0], [-6.011, 1.417, 2.004], [-2.004, 1.417, 2.004], [-6.011, -4.25, 2.004], [-12.022, 0.0, 2.004], [-8.014, -0.0, 2.004], [-4.007, -0.0, 2.004], [-4.007, 4.25, 4.007], [-8.014, -1.417, 4.007], [-4.007, -1.417, 4.007], [-6.011, -2.834, 4.007], [-6.011, 2.834, 4.007], [-2.004, 2.834, 4.007], [-6.011, -4.25, 6.011], [-6.011, 1.417, 6.011], [-2.004, 1.417, 6.011], [-4.007, 0.0, 6.011], [-12.022, -0.0, 6.011], [-8.014, -0.0, 6.011], [-3.989, -1.42, 8.0], [-8.021, -1.444, 8.045], [-4.011, 4.25, 8.051], [-5.985, -2.795, 7.947], [-6.009, 2.83, 7.977], [-2.022, 2.826, 8.031], [-7.959, 0.286, 9.703], [-8.061, -5.393, 9.747], [-4.049, -0.044, 9.979], [-10.018, 1.5, 9.994], [-5.942, 1.501, 10.006], [-2.064, 1.472, 10.238], [-3.963, -1.208, 12.167], [-2.26, 0.528, 12.635], [-5.612, 2.707, 12.821], [-5.826, -3.806, 12.937], [-7.345, 0.052, 12.913], [-3.998, 5.344, 13.037], [-3.206, 1.862, 14.548], [-10.535, -1.385, 14.865], [-8.31, -0.64, 14.92], [-5.061, -0.587, 15.082], [-7.201, -2.727, 15.457], [-6.748, 3.211, 15.696], [-1.036, 0.406, 16.009], [-7.94, 1.08, 16.638], [-10.457, -0.896, 17.329], [-4.42, 2.476, 17.576], [-7.68, -2.148, 18.401], [-5.279, -0.337, 18.317], [-9.674, 0.763, 18.816], [-1.804, 1.073, 19.101], [-3.964, 5.35, 19.012], [-7.066, 1.164, 18.922], [-8.32, 0.365, 20.826], [-2.489, 0.542, 21.26], [-4.091, -2.057, 20.564], [-2.302, 3.6, 21.003], [-7.426, -4.432, 21.655], [-5.426, 1.306, 21.634], [-7.11, -1.408, 21.934], [-5.237, 4.412, 22.076], [-8.51, -2.264, 23.736], [-6.706, 3.51, 23.686], [-8.41, 0.883, 23.968], [-2.412, 0.929, 24.371]]}, "structure_relaxed_in_r2scan": {"lattice_angstrom": [[-4.007, 5.667, 0.0], [-8.015, -5.667, 0.0], [2.888, 0.143, 45.011]], "species": ["Si", "Sr", "Si", "Sr", "Si", "Zn", "Si", "Zn", "Si", "Si", "Se", "Sr", "Se", "Sr", "Sr", "Sr", "Se", "Se", "Sr", "Se", "Se", "Zn", "Se", "Zn", "Zn", "Se", "Se", "Zn", "Se", "Zn", "Zn", "Zn", "Zn", "Zn", "Se", "Se", "Se", "Se", "Se", "Se", "Zn", "Zn", "Zn", "Se", "Se", "Se", "Zn", "Zn", "Zn", "Se", "Se", "Se", "Zn", "Zn", "Zn", "Se", "Se", "Se", "Zn", "Zn", "Zn", "Se", "Se", "Se", "Zn", "Zn", "Zn", "Se", "Se", "Se", "Zn", "Zn", "Zn", "Se", "Se", "Se", "Zn", "Zn", "Zn", "Se", "Se", "Se", "Zn", "Zn", "Zn", "Zn", "Zn", "Zn", "Se", "Se", "Se", "Se", "Zn", "Sr", "Sr", "Se", "Se", "Se", "Zn", "Si", "Sr", "Se", "Se", "Sr", "Zn", "Si", "Sr", "Sr", "Se", "Si", "Si", "Si", "Si", "Si", "Si", "Sr", "Sr", "Sr", "Sr", "Si", "Si", "Si", "Si", "Sr", "Sr"], "cartesian_positions_angstrom": [[-8.4, 1.518, -20.45], [-6.577, 4.039, -20.139], [-2.083, 1.519, -20.174], [-8.498, -1.448, -19.954], [-5.586, -2.181, -18.947], [-3.591, 3.279, -18.864], [-7.988, 1.888, -18.155], [-3.065, 0.811, -18.074], [-5.561, 2.158, -17.756], [-5.151, -0.196, -17.573], [-9.897, -1.377, -17.177], [-7.25, -4.293, -17.231], [-1.671, 0.49, -15.639], [-3.592, -1.884, -15.468], [-7.664, -0.155, -15.557], [-3.758, 2.886, -15.348], [-5.98, -3.592, -14.452], [-5.93, 1.543, -13.903], [-8.445, -4.432, -13.107], [-3.855, -1.207, -12.121], [-8.008, -1.314, -12.183], [-5.804, -2.591, -12.223], [-4.015, 4.19, -11.953], [-6.154, 2.754, -11.929], [-9.949, -2.241, -11.216], [-9.995, 1.505, -10.161], [-1.959, 1.379, -9.975], [-4.053, -0.038, -10.055], [-6.012, 1.4, -9.923], [-8.008, 0.033, -10.091], [-3.905, 5.658, -9.941], [-6.005, -2.85, -8.052], [-6.034, 2.84, -7.982], [-1.959, 2.847, -7.954], [-8.006, -1.394, -8.053], [-4.008, -1.408, -8.016], [-3.989, 4.233, -7.988], [-6.011, -4.25, -6.011], [-6.011, 1.417, -6.011], [-2.004, 1.417, -6.011], [-4.007, 0.0, -6.011], [0.0, 0.0, -6.011], [-8.014, 0.0, -6.011], [-4.007, -1.417, -4.007], [-4.007, 4.25, -4.007], [-8.014, -1.417, -4.007], [-2.004, 2.834, -4.007], [-6.011, -2.834, -4.007], [-6.011, 2.834, -4.007], [-2.004, 1.417, -2.004], [-6.011, -4.25, -2.004], [-6.011, 1.417, -2.004], [-8.014, 0.0, -2.004], [-4.007, 0.0, -2.004], [0.0, 0.0, -2.004], [-8.014, -1.417, 0.0], [-4.007, -1.417, 0.0], [-4.007, 4.25, 0.0], [-6.011, 2.834, 0.0], [-2.004, 2.834, 0.0], [-6.011, -2.834, 0.0], [-6.011, 1.417, 2.004], [-2.004, 1.417, 2.004], [-6.011, -4.25, 2.004], [-12.022, 0.0, 2.004], [-8.014, 0.0, 2.004], [-4.007, 0.0, 2.004], [-4.007, 4.25, 4.007], [-8.014, -1.417, 4.007], [-4.007, -1.417, 4.007], [-6.011, -2.834, 4.007], [-6.011, 2.834, 4.007], [-2.004, 2.834, 4.007], [-6.011, -4.25, 6.011], [-6.011, 1.417, 6.011], [-2.004, 1.417, 6.011], [-4.007, 0.0, 6.011], [-12.022, 0.0, 6.011], [-8.014, 0.0, 6.011], [-3.988, -1.439, 7.957], [-8.015, -1.407, 8.078], [-3.995, 4.301, 8.076], [-6.007, -2.805, 7.993], [-5.971, 2.864, 7.982], [-2.019, 2.844, 8.078], [-7.928, 0.184, 9.986], [-8.025, -5.494, 10.032], [-4.024, -0.041, 9.942], [-9.99, 1.468, 9.973], [-5.915, 1.488, 9.933], [-2.059, 1.476, 10.164], [-3.991, -1.214, 12.092], [-2.326, 0.526, 12.598], [-5.647, 2.683, 12.742], [-5.784, -3.82, 12.922], [-7.362, -0.038, 12.706], [-4.041, 5.335, 12.719], [-3.25, 1.86, 14.45], [-10.652, -1.346, 14.719], [-8.39, -0.747, 14.743], [-5.116, -0.587, 15.099], [-7.237, -2.772, 15.352], [-6.8, 3.166, 15.567], [-1.121, 0.402, 15.984], [-8.133, 0.897, 16.592], [-10.438, -0.744, 17.103], [-4.406, 2.515, 17.495], [-7.677, -2.045, 18.315], [-5.158, -0.327, 18.294], [-9.843, 0.814, 18.788], [-1.688, 1.137, 19.029], [-3.943, 5.254, 18.942], [-7.051, 1.16, 18.746], [-8.324, 0.34, 20.688], [-2.423, 0.462, 21.124], [-4.11, -2.109, 20.548], [-2.288, 3.58, 20.943], [-7.378, -4.418, 21.552], [-5.4, 1.27, 21.497], [-7.132, -1.401, 21.86], [-5.174, 4.408, 22.029], [-8.53, -2.27, 23.707], [-6.719, 3.509, 23.585], [-8.404, 0.883, 23.807], [-2.404, 0.872, 24.304]]}}], "notes_on_the_results": {"notes": ["in cells 1 and 2 the two interfaces together are rich in the semiconductor's anions, as the search could choose among a face's endings and add atoms; a real contact with fewer to draw on could have another barrier", "at electron barriers under 0.22 eV the Fermi level is inside r²SCAN's own conduction band, whose electrons may hold the barrier up", "in all of its cells the two crystals have mixed, so the interface isn't abrupt: the barrier there is that of the mixed layer found, and not of the contact's own crystal and face, and the interface energy includes the heat of that reaction, as far as this thin cell and short search let it go", "the search could add or remove atoms at the chemical potentials given, as if from a reservoir, and the interface energy includes what that gained; had the two crystals been their only source, with pure elements left over, the same cells would give −0.65 J/m², or less if those elements reacted in turn", "in cell 1 the thin contact has sheared, changed its structure or lost its order, as most atoms in its middle have left its crystal's sites, and the interface energy includes what that gained", "the calculated gap is 0.2 to 0.4 eV narrower than the measured one"]}, "run_times": ["structure search with the learned potential PET-MAD, 4 runs (112 to 198 atoms): 427 to 838 s each on 16 vCPUs (AMD EPYC).", "r²SCAN relaxation in our DFT code (124 atoms): 359 s on 16 vCPUs (AMD EPYC).", "r²SCAN single point in our DFT code (124 atoms): 1,480 s on 16 vCPUs (AMD EPYC).", "structure search with the learned potential PET-MAD, 2 runs (125 atoms): 456 to 793 s each on 16 vCPUs (AMD EPYC, Intel Xeon).", "r²SCAN relaxation of a contact's cell in our DFT code (125 atoms): 420 s on 16 vCPUs (Intel Xeon).", "r²SCAN single point of a contact's cell in our DFT code (125 atoms): 161 s on 32 vCPUs (Intel Xeon).", "r²SCAN single point of the bulk semiconductor in our DFT code (2 atoms): 6 s on 16 vCPUs (Intel Xeon).", "r²SCAN single points of the bulk references in our DFT code, 4 runs (1 to 4 atoms): 3 to 21 s each on 8 vCPUs (AMD EPYC, Intel Xeon).", "r²SCAN single points of the bulk references in our DFT code, 2 runs (2 atoms): 4 s each on 16 vCPUs (AMD EPYC)."]}